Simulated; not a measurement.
{"formula": "Zn2SiF8", "space_group": "C2/m", "property": "infrared spectrum", "method": {"name": "r²SCAN, from the harmonic vibrations at Γ and the Born charges", "program": "dft", "known_error": "In our tests of r²SCAN on 200 measured infrared and Raman lines of 41 crystals, half of the frequencies were within 1.6% and nine in ten within 7%, soft ones worst, but no intensity was compared with a measurement."}, "notes": ["By symmetry, the optical modes are 9Ag + 6Bg, seen in Raman spectra alone; and 6Au + 9Bu, seen in infrared spectra alone.", "Only a few kinds of bond are examined in naming a mode's motion, so it may also stretch others.", "The lines are at their harmonic, transverse frequencies. Stability away from Γ wasn't calculated. Intensities are areas, averaged over directions and for a mole of the formula as it's written. A relative one has the largest as 100, and is null where symmetry forbids the line. Brackets give the direction of the field that is absorbed. Only the main shares of the kinetic energy are given.", "The remaining notes are on the crystal's structure and ground state.", "The gap of a halide in r²SCAN is typically 25 to 35% too narrow, by our tests."], "caution": "Some of these results are doubtful; see the notes after them.", "values": {"infrared_active_lines": 15, "strongest_line_cm-1": 718, "its_intensity_km_per_mol": 812, "total_intensity_km_per_mol": 3520, "highest_polar_longitudinal_frequency_cm-1": 834, "lines": [{"frequency_cm-1": 79, "symmetry": "Bu (⊥ b)", "relative_intensity": 15, "raman_active": false, "kinetic_energy": "Zn 49%, F 41%"}, {"frequency_cm-1": 86, "symmetry": "Bg", "relative_intensity": null, "raman_active": true, "kinetic_energy": "F 96%", "motion": "turns SiF₆ groups"}, {"frequency_cm-1": 122, "symmetry": "Ag", "relative_intensity": null, "raman_active": true, "kinetic_energy": "F 68%, Zn 32%", "motion": "turns SiF₆ groups"}, {"frequency_cm-1": 128, "symmetry": "Bg", "relative_intensity": null, "raman_active": true, "kinetic_energy": "Zn 71%, F 29%"}, {"frequency_cm-1": 129, "symmetry": "Ag", "relative_intensity": null, "raman_active": true, "kinetic_energy": "Zn 88%"}, {"frequency_cm-1": 193, "symmetry": "Au (∥ b)", "relative_intensity": 39, "raman_active": false, "kinetic_energy": "F 52%, Zn 48%"}, {"frequency_cm-1": 202, "symmetry": "Bu (⊥ b)", "relative_intensity": 15, "raman_active": false, "kinetic_energy": "F 59%, Zn 34%"}, {"frequency_cm-1": 203, "symmetry": "Bg", "relative_intensity": null, "raman_active": true, "kinetic_energy": "F 98%"}, {"frequency_cm-1": 216, "symmetry": "Au (∥ b)", "relative_intensity": 3, "raman_active": false, "kinetic_energy": "F 95%"}, {"frequency_cm-1": 245, "symmetry": "Ag", "relative_intensity": null, "raman_active": true, "kinetic_energy": "Zn 60%, F 40%"}, {"frequency_cm-1": 251, "symmetry": "Bu (⊥ b)", "relative_intensity": 40, "raman_active": false, "kinetic_energy": "F 90%", "motion": "stretches Zn–F"}, {"frequency_cm-1": 263, "symmetry": "Bg", "relative_intensity": null, "raman_active": true, "kinetic_energy": "F 77%, Zn 23%", "motion": "turns SiF₆ groups"}, {"frequency_cm-1": 276, "symmetry": "Au (∥ b)", "relative_intensity": 6, "raman_active": false, "kinetic_energy": "F 97%", "motion": "bends SiF₆ groups"}, {"frequency_cm-1": 328, "symmetry": "Ag", "relative_intensity": null, "raman_active": true, "kinetic_energy": "F 91%", "motion": "stretches Zn–F"}, {"frequency_cm-1": 335, "symmetry": "Bu (⊥ b)", "relative_intensity": 5, "raman_active": false, "kinetic_energy": "F 97%", "motion": "stretches Zn–F"}, {"frequency_cm-1": 347, "symmetry": "Au (∥ b)", "relative_intensity": 5, "raman_active": false, "kinetic_energy": "F 93%", "motion": "bends SiF₆ groups"}, {"frequency_cm-1": 350, "symmetry": "Ag", "relative_intensity": null, "raman_active": true, "kinetic_energy": "F 96%", "motion": "stretches Zn–F"}, {"frequency_cm-1": 378, "symmetry": "Bg", "relative_intensity": null, "raman_active": true, "kinetic_energy": "F 100%", "motion": "bends SiF₆ groups"}, {"frequency_cm-1": 385, "symmetry": "Bu (⊥ b)", "relative_intensity": 38, "raman_active": false, "kinetic_energy": "F 82%", "motion": "stretches Zn–F"}, {"frequency_cm-1": 423, "symmetry": "Ag", "relative_intensity": null, "raman_active": true, "kinetic_energy": "F 99%", "motion": "bends SiF₆ groups"}, {"frequency_cm-1": 455, "symmetry": "Ag", "relative_intensity": null, "raman_active": true, "kinetic_energy": "F 97%", "motion": "bends SiF₆ groups"}, {"frequency_cm-1": 461, "symmetry": "Au (∥ b)", "relative_intensity": 3, "raman_active": false, "kinetic_energy": "F 75%, Si 23%", "motion": "bends SiF₆ groups"}, {"frequency_cm-1": 484, "symmetry": "Bg", "relative_intensity": null, "raman_active": true, "kinetic_energy": "F 100%", "motion": "stretches Si–F antisymmetrically"}, {"frequency_cm-1": 486, "symmetry": "Bu (⊥ b)", "relative_intensity": 10, "raman_active": false, "kinetic_energy": "F 65%, Si 30%", "motion": "bends SiF₆ groups"}, {"frequency_cm-1": 487, "symmetry": "Ag", "relative_intensity": null, "raman_active": true, "kinetic_energy": "F 98%", "motion": "stretches Si–F antisymmetrically"}, {"frequency_cm-1": 504, "symmetry": "Bu (⊥ b)", "relative_intensity": 6, "raman_active": false, "kinetic_energy": "F 74%, Si 24%", "motion": "bends SiF₆ groups"}, {"frequency_cm-1": 693, "symmetry": "Ag", "relative_intensity": null, "raman_active": true, "kinetic_energy": "F 100%", "motion": "stretches Si–F symmetrically"}, {"frequency_cm-1": 701, "symmetry": "Bu (⊥ b)", "relative_intensity": 59, "raman_active": false, "kinetic_energy": "F 51%, Si 49%", "motion": "stretches Si–F antisymmetrically"}, {"frequency_cm-1": 711, "symmetry": "Bu (⊥ b)", "relative_intensity": 89, "raman_active": false, "kinetic_energy": "Si 58%, F 42%", "motion": "stretches Si–F antisymmetrically"}, {"frequency_cm-1": 718, "symmetry": "Au (∥ b)", "relative_intensity": 100, "raman_active": false, "kinetic_energy": "Si 60%, F 39%", "motion": "stretches Si–F antisymmetrically"}]}, "structure": {"cell": {"a": 8.72, "b": 6.461, "c": 4.208, "beta": 90.17}, "sites": [["Zn", "4i", 0.3746, 0, 0.7529], ["Si", "2a", 0, 0, 0], ["F", "4i", 0.15, 0, 0.7436], ["F", "4i", 0.3957, 0, 0.2603], ["F", "8j", 0.0919, 0.1847, 0.2121]], "relaxed_in": "r²SCAN", "starting_structure": "a calculated one from the Alexandria database"}, "ground_state": {"method": "r²SCAN", "program": "dft", "energy_above_hull_meV_per_atom": 65, "magnetic_order": "none"}, "notes_on_the_results": {"notes": ["The second strongest line, at 711 cm⁻¹, is 89% as strong as the strongest, so a small error could make them change places.", "The Born charges, as means over directions and each element's atoms, are 2.31 for Zn, 3.74 for Si and −1.05 for F. A line's dipole needn't follow from the mean Born charges, since their principal values run from −1.69 to −0.67 for F."]}, "run_times": {"this_property": ["r²SCAN DFPT Γ-point phonons, permittivity and Born charges with their ground state (11 atoms, 90 k-points, further k-points of its own for the field's response): 56 s on 16 vCPUs (Intel Xeon)."]}}